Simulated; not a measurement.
{"formula": "Rb3CeBi2S6", "space_group": "C2/m", "property": "orbital make-up of the electronic states", "method": {"name": "r²SCAN+rVV10, with Löwdin's projections of the states", "program": "our DFT code", "known_error": "In our tests on 61 crystals, our DFT code and VASP agreed within 0.05 eV on a centre and 1 point on a share nine times in ten, but another choice of orbitals often changes a share by 10 to 60% of itself, and typically moves a centre by 0.1 eV, or by 0.3 for an early metal's d and 0.7 for a metal's p."}, "notes": ["Our DFT code projects the states on free atoms' orbitals, made orthogonal by Löwdin's method, and our own script averages over energy, so counts and shares are approximate.", "A shell's centre is the mean energy of the middle 80% of its filled states, over all its element's atoms, and its marks are the means around their 10% and 90% points. Its count includes its share of the bonds, so a formally empty shell has one too.", "Energies are from the valence-band top, and states are counted down to −12 eV, or −17 for Rb 4p, Ce 5d, Bi 6s, Bi 6p and S 3p. A shell may have gaps between its marks, so its centre is a mean and needn't be a level. Weight in a distant band can pull a mark far out, and the centre too.", "The shares of the highest filled and the lowest empty state are means over any states that are degenerate with them. Those within 0.3 eV can differ, since a flatter band nearby can outweigh that state.", "The rest of the states lies in shells that aren't named, such as most elements' outer s, or in no orbital, as between the atoms. Most metals' empty p shells aren't projected on, so their neighbours' counts and shares take in part of that weight.", "The d shell of Ce is wide enough to take in part of the neighbours' states, so its weight in the filled states can be too high.", "These states are calculated without spin–orbit coupling, which would split Bi 6p, Ce 4f and Rb 4p, and could mix or swap the make-up of the band edges.", "The remaining notes are on the crystal's structure and ground state.", "r²SCAN leaves the 4f electron of trivalent Ce at the Fermi level, which can make an insulator a metal. A partly filled 4f shell has several states in r²SCAN, and a calculation can end in one that is up to 0.1 eV per atom above the lowest.", "The ground state's two gaps alone don't show whether spin–orbit coupling has inverted the bands.", "With spin–orbit coupling a gap in r²SCAN+rVV10 is usually too narrow, unless the bands are inverted, so it needn't be nearer the real one than the gap without.", "r²SCAN+rVV10 can choose the wrong magnetic order, or give one to a crystal that really has none."], "caution": "The crystal's structure or ground state is in some doubt; see the notes after the results.", "values": {"filled_shells": {"Rb 4p": {"electrons_per_atom": 6.0, "centre_eV": -11.95, "lower_mark_eV": -12.4, "upper_mark_eV": -11.7}, "Ce 5d": {"electrons_per_atom": 1.7, "centre_eV": null, "lower_mark_eV": null, "upper_mark_eV": -2.2}, "Ce 4f": {"electrons_per_atom": 1.2, "centre_eV": -0.27, "lower_mark_eV": -2.5, "upper_mark_eV": 0.0}, "Bi 6s": {"electrons_per_atom": 2.0, "centre_eV": -11.09, "lower_mark_eV": -14.3, "upper_mark_eV": -4.1}, "Bi 6p": {"electrons_per_atom": 2.1, "centre_eV": null, "lower_mark_eV": null, "upper_mark_eV": -3.7}, "S 3p": {"electrons_per_atom": 4.9, "centre_eV": -3.16, "lower_mark_eV": -4.9, "upper_mark_eV": -2.2}}, "shares_within_0.3_eV_of_the_valence_band_top_percent": {"Ce 4f": 99}, "shares_within_0.3_eV_of_the_conduction_band_bottom_percent": {"Ce 4f": 73, "Bi 6p": 12, "S 3p": 8, "the rest": 6}, "shares_of_the_highest_filled_state_percent": {"Ce 4f": 100}, "shares_of_the_lowest_empty_state_percent": {"Bi 6p": 54, "S 3p": 21, "Ce 4f": 2, "the rest": 24}, "other_spins_edge_below_the_valence_band_top_eV": 1.66, "other_spins_edge_above_the_conduction_band_bottom_eV": 0.01, "top_and_bottom_have_opposite_spins": true}, "structure": {"cell": {"a": 7.23, "b": 12.523, "c": 7.999, "beta": 107.53}, "sites": [["Rb", "2a", 0, 0, 0], ["Rb", "4g", 0, 0.3327, 0], ["Ce", "2d", 0, 0.5, 0.5], ["Bi", "4h", 0, 0.1666, 0.5], ["S", "4i", 0.2315, 0, 0.7016], ["S", "8j", 0.235, 0.3322, 0.7015]], "relaxed_in": "r²SCAN+rVV10", "starting_structure": "a calculated one from the Alexandria database"}, "ground_state": {"method": "r²SCAN+rVV10", "program": "our DFT code", "energy_above_hull_meV_per_atom": 0, "magnetic_order": "ferromagnetic", "kind_of_order_is_decided_in_this_method": false}, "notes_on_the_results": {"notes": ["Part of Ce 5d lies far down, among the s bands, which pull its lower mark down to −13.3 eV, and can pull its centre too, which comes out at −4.76 eV, so neither is given as a value.", "Part of Bi 6p lies far down, among the s bands, which pull its lower mark down to −12.6 eV, and can pull its centre too, which comes out at −5.32 eV, so neither is given as a value.", "The highest energy at which Rb 4p holds most of the states is −11.57 eV, with no empty range between that and the next filled states.", "The remaining notes are on the crystal's structure and ground state.", "The magnetic order is undecided, since the lowest states are too close to rank with confidence.", "Beside the open 4f shell of trivalent Ce, the gap in r²SCAN+rVV10 usually opens at the 4f levels, and one of this size was typically a third of HSE06's in our tests."]}, "run_times": {"this_property": ["Our DFT code, r²SCAN+rVV10 single point with density of states (12 atoms, 100 k-points, 648-point k-mesh for the density of states, spin-polarised): 69 s on 16 vCPUs (AMD EPYC)."]}}